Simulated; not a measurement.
{"formula": "La2Sb0.75Bi0.25", "space_group": "I4/mmm", "property": "random alloy", "of": {"alloy": "La2Sb1-xBix", "x": 0.25}, "method": {"name": "r²SCAN+rVV10 on a special quasirandom cell of 60 atoms, at 0 K and without the entropy of mixing", "program": "The DFT code, and icet 4.0 for the arrangement", "known_error": "We have no test on such alloys, and in our tests on eight alloys of two metals, the mixing energy missed the measured or fitted one by 17 meV per atom on average, and by 48 in Cu–Au."}, "notes": ["The distances are means over each shared site's 9 nearest atoms.", "The formation energy is relative to double hcp La, rhombohedral Bi and rhombohedral Sb."], "caution": "Some of these results are doubtful; see the notes after them.", "structure": {"cell": {"a": 4.623, "c": 18.464}, "sites": [["La", "4c", 0, 0.5, 0], ["La", "4e", 0, 0, 0.1813], [{"Sb": 0.75, "Bi": 0.25}, "4e", 0, 0, 0.3638]], "relaxed_in": "r²SCAN+rVV10", "starting_structure": "one between the relaxed La2Sb and La2Bi, both begun in the structure of La2Sb, which is a measured one from the Crystallography Open Database"}, "values": {"mixing_energy_meV_per_atom": -0.6, "interaction_parameter_eV_per_shared_site": -0.01, "formation_energy_eV_per_atom": -1.052, "net_spin_moment_μB_per_atom": 0.23, "mean_sizes_of_spin_moments_in_atomic_spheres_μB": {"La": 0.18}, "density_g_per_cm3": 7.09, "volume_Å3_per_atom": 32.88, "volume_above_vegards_law_percent": 0.2, "mean_nearest_neighbour_distances_Å": {"La–Sb": 3.38, "La–Bi": 3.42}}, "ground_state": {"method": "r²SCAN+rVV10", "program": "dft", "energy_above_hull_meV_per_atom": 0}, "notes_on_the_results": {"notes": ["Those differ slightly, which adds to the error of any difference between the runs, and can by itself fail a check.", "The mixing energy takes the end members on the cell's own k-points, and would be 0.2 meV per atom with them on their usual meshes. In our tests on small cells of metals, the k-points left errors of up to 4 meV per atom in the mixing energy.", "The cell's spins were started in the ferromagnetic order that was found for La2Sb, but any on Bi as they lie in La2Bi. No other start was tried, so a lower state may exist, and a real alloy's spins may be disordered. The mixing energy is taken from each end member's own lowest state, which for La2Bi is ferromagnetic.", "La2Sb has no spin on some or all of the sites of La, whose spins were started all parallel, which needn't be their own order.", "The structure is the supercell's average, in La2Sb's symmetry, and the atoms lie up to 0.07 Å from its sites. A learned potential took the relaxation's first steps, and DFT finished it."]}, "run_times": {"this_property": ["r²SCAN+rVV10 single point, 6 runs (6 atoms): from 4 s (243 k-points, light settings) to 32 s (432 k-points, spin-polarised, light settings) on 4 vCPUs (AMD EPYC), summing to 98 s.", "r²SCAN+rVV10 single point, 9 runs (spin-polarised): from 7 s (12 atoms, 144 k-points, light settings) to 29 s (24 atoms, 108 k-points, light settings) on 16 vCPUs (AMD EPYC), summing to 2.4 min.", "r²SCAN+rVV10 relaxation (6 atoms, 243 k-points, spin-polarised, 5 steps): 10 s on 16 vCPUs (AMD EPYC).", "r²SCAN+rVV10 single point with band energies (6 atoms, 512 k-points, bands at 127 k-points, spin-polarised): 22 s on 16 vCPUs (AMD EPYC).", "r²SCAN+rVV10 single point with density of states (6 atoms, 147 k-points, 1,176-point k-mesh for the density of states, spin-polarised): 14 s on 16 vCPUs (AMD EPYC).", "r²SCAN+rVV10+SOC single point with density of states (6 atoms, 147 k-points, 1,176-point k-mesh for the density of states): 79 s on 16 vCPUs (AMD EPYC).", "The learned potential PET-MAD, first guess at the structure, which DFT may not use (6 atoms): 11 s on 4 vCPUs (Intel Xeon).", "r²SCAN+rVV10 single point, 6 runs (6 atoms): from 10 s (243 k-points, light settings) to 53 s (243 k-points, spin-polarised, light settings) on 4 vCPUs, summing to 2.8 min.", "r²SCAN+rVV10 single point, 11 runs (spin-polarised): from 9 s (12 atoms, 144 k-points, light settings) to 80 s (6 atoms, 600 k-points) on 16 vCPUs, summing to 5.3 min.", "r²SCAN+rVV10 single point (60 atoms, 60 k-points, spin-polarised): 62 min on 32 vCPUs (Intel Xeon).", "r²SCAN+rVV10 relaxation, 2 runs (6 atoms, spin-polarised): 17 s (243 k-points, 5 steps) and 20 s (512 k-points, 4 steps) on 16 vCPUs (AMD EPYC).", "r²SCAN+rVV10 single point with band energies (6 atoms, 512 k-points, bands at 127 k-points, spin-polarised): 18 s on 16 vCPUs (AMD EPYC).", "The learned potential PET-OMat, relaxations of the shaken end members, with the choice of their supercell (60 atoms): 19 s on 4 vCPUs (AMD EPYC).", "icet and the learned potential PET-OMat, search for a special quasirandom structure, and its relaxation to start DFT from (60 atoms): 18 s on 4 vCPUs (AMD EPYC).", "r²SCAN+rVV10 relaxation, with its SCF unconverged (60 atoms, 24 k-points, spin-polarised): 1.9 h on 16 vCPUs (AMD EPYC).", "r²SCAN+rVV10 relaxation (60 atoms, 24 k-points, spin-polarised, 6 steps): 13 h on 32 vCPUs (Intel Xeon).", "Together these used 494 vCPU-hours.", "Of these, the runs added for a random alloy's supercell (methods run: r²SCAN+rVV10, a learned potential) used 494 vCPU-hours.", "A calculation may also rest on runs that weren't added for it.", "Its runs, timed or not, include those on its pure end members."]}}